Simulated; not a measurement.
{"formula": "K4Sr2SnP4", "space_group": "Cc", "property": "electric field gradients and quadrupole couplings", "method": {"name": "r²SCAN+rVV10", "program": "dft", "known_error": "In our tests on 74 crystals, 83 quadrupole couplings of various elements lay typically 10% from the measured ones, and within 25% four times in five, though small ones can be far off."}, "notes": ["The gradients are for atoms at rest. Vzz is the tensor's principal value of largest size. A coupling is the size of eQVzz/h, for the isotope's tabulated quadrupole moment Q (Stone, IAEA, INDC(NDS)-0833, 2021). A site's number counts its element's sites in the structure's order.", "Spin–orbit coupling is left out, which can move the gradients at and beside Sn. In our tests it moved some heavy elements' by next to nothing, and Bi's in Bi₂Se₃ by over half.", "The remaining notes are on the crystal's structure and ground state.", "The gap in r²SCAN+rVV10 is typically 20 to 30% too narrow, by our tests."], "caution": "Some of these results are doubtful; see the notes after them.", "values": {"sites": {"K1": {"Vzz_1e21_V_per_m2": -2.06, "asymmetry": 0.99, "isotope": "39K", "quadrupole_coupling_size_MHz": 3.01, "highest_NQR_line_MHz": 1.73}, "K2": {"Vzz_1e21_V_per_m2": -1.54, "asymmetry": 0.87, "Vzz_axis": "at 34° to its shortest bond (to P)", "isotope": "39K", "quadrupole_coupling_size_MHz": 2.24, "highest_NQR_line_MHz": 1.25}, "K3": {"Vzz_1e21_V_per_m2": -2.73, "asymmetry": 0.96, "Vzz_axis": "at 15° to its shortest bond (to P)", "isotope": "39K", "quadrupole_coupling_size_MHz": 3.98, "highest_NQR_line_MHz": 2.28}, "K4": {"Vzz_1e21_V_per_m2": 2.23, "asymmetry": 0.86, "Vzz_axis": "at 82° to its shortest bond (to P)", "isotope": "39K", "quadrupole_coupling_size_MHz": 3.26, "highest_NQR_line_MHz": 1.82}, "Sr1": {"Vzz_1e21_V_per_m2": 4.85, "asymmetry": 0.47, "isotope": "87Sr", "quadrupole_coupling_size_MHz": 35.8, "highest_NQR_line_MHz": 5.86}, "Sr2": {"Vzz_1e21_V_per_m2": -3.42, "asymmetry": 0.59, "isotope": "87Sr", "quadrupole_coupling_size_MHz": 25.2, "highest_NQR_line_MHz": 4.08}, "Sn": {"Vzz_1e21_V_per_m2": -3.54, "asymmetry": 0.74}, "P1": {"Vzz_1e21_V_per_m2": 7.66, "asymmetry": 0.1}, "P2": {"Vzz_1e21_V_per_m2": 7.92, "asymmetry": 0.1}, "P3": {"Vzz_1e21_V_per_m2": 6.9, "asymmetry": 0.17}, "P4": {"Vzz_1e21_V_per_m2": 8.37, "asymmetry": 0.16}}}, "structure": {"cell": {"a": 10.172, "b": 17.504, "c": 7.516, "beta": 93.62}, "sites": [["K", "4a", 0, 0.0716, 0], ["K", "4a", 0.0144, 0.2649, 0.8516], ["K", "4a", 0.0907, 0.4269, 0.5687], ["K", "4a", 0.297, 0.3541, 0.0408], ["Sr", "4a", 0.097, 0.233, 0.3435], ["Sr", "4a", 0.3037, 0.0254, 0.3562], ["Sn", "4a", 0.2995, 0.1654, 0.7382], ["P", "4a", 0.0043, 0.4055, 0.152], ["P", "4a", 0.1014, 0.0942, 0.5967], ["P", "4a", 0.2896, 0.1575, 0.0773], ["P", "4a", 0.3064, 0.3008, 0.6288]], "relaxed_in": "r²SCAN+rVV10", "starting_structure": "a guess, made by putting other elements into another crystal's structure, and relaxing or resizing it with learned potentials"}, "ground_state": {"method": "r²SCAN+rVV10", "program": "dft", "energy_above_hull_meV_per_atom": 0, "magnetic_order": "none"}, "notes_on_the_results": {"notes": ["Where the asymmetry is near 1, Vzz's sign and axis say little."]}, "run_times": {"this_property": ["r²SCAN+rVV10 single point with electric field gradients (22 atoms, 72 k-points): 17 s on 16 vCPUs (AMD EPYC)."]}}